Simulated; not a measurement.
{"formula": "Tl2AsOF5", "space_group": "I4mm", "property": "orbital make-up of the electronic states", "method": {"name": "r²SCAN+rVV10, with Löwdin's projections of the states", "program": "our DFT code", "known_error": "In our tests on 61 crystals, our DFT code and VASP agreed within 0.05 eV on a centre and 1 point on a share nine times in ten, but another choice of orbitals often changes a share by 10 to 60% of itself, and typically moves a centre by 0.1 eV, or by 0.3 for an early metal's d and 0.7 for a metal's p."}, "notes": ["Our DFT code projects the states on free atoms' orbitals, made orthogonal by Löwdin's method, and our own script averages over energy, so counts and shares are approximate.", "A shell's centre is the mean energy of the middle 80% of its filled states, over all its element's atoms, and its marks are the means around their 10% and 90% points. Its count includes its share of the bonds, so a formally empty shell has one too.", "What a shell has below the lowest energy that is counted, as in the 2s bands of N, O and F, is left out, so its count can be short.", "Energies are from the valence-band top, and states are counted down to −12 eV, or −17 for Tl 6s and As 4s. A shell may have gaps between its marks, so its centre is a mean and needn't be a level. Weight in a distant band can pull a mark far out, and the centre too.", "The shares of the highest filled and the lowest empty state are means over any states that are degenerate with them. Those within 0.3 eV can differ, since a flatter band nearby can outweigh that state.", "The rest of the states lies in shells that aren't named, such as most elements' outer s, or in no orbital, as between the atoms.", "These states are calculated without spin–orbit coupling, which would split Tl 6p.", "The remaining notes are on the crystal's structure and ground state.", "The gap of a halide in r²SCAN+rVV10 is typically 25 to 35% too narrow, by our tests.", "With spin–orbit coupling a gap in r²SCAN+rVV10 is usually too narrow, so it needn't be nearer the real one than the gap without."], "values": {"filled_shells": {"Tl 6s": {"electrons_per_atom": 1.9, "centre_eV": -2.57, "lower_mark_eV": -5.5, "upper_mark_eV": -0.4}, "Tl 6p": {"electrons_per_atom": 0.4, "centre_eV": -3.83, "lower_mark_eV": -5.8, "upper_mark_eV": -1.0}, "As 4s": {"electrons_per_atom": 0.6, "centre_eV": -10.47, "lower_mark_eV": -10.5, "upper_mark_eV": -7.9}, "As 4p": {"electrons_per_atom": 1.0, "centre_eV": -6.78, "lower_mark_eV": -7.8, "upper_mark_eV": -4.2}, "O 2p": {"electrons_per_atom": 4.9, "centre_eV": -1.74, "lower_mark_eV": -4.9, "upper_mark_eV": -0.2}, "F 2p": {"electrons_per_atom": 5.5, "centre_eV": -4.54, "lower_mark_eV": -7.2, "upper_mark_eV": -3.0}}, "shares_within_0.3_eV_of_the_valence_band_top_percent": {"O 2p": 63, "Tl 6s": 27, "F 2p": 6, "As 4p": 1, "Tl 6p": 1, "the rest": 2}, "shares_within_0.3_eV_of_the_conduction_band_bottom_percent": {"Tl 6p": 56, "F 2p": 16, "As 4s": 12, "O 2p": 4, "As 4p": 1, "Tl 6s": 1, "the rest": 12}, "shares_of_the_highest_filled_state_percent": {"O 2p": 60, "Tl 6s": 30, "F 2p": 8, "the rest": 1}, "shares_of_the_lowest_empty_state_percent": {"Tl 6p": 63, "F 2p": 13, "As 4s": 9, "O 2p": 2, "As 4p": 1, "the rest": 13}}, "structure": {"cell": {"a": 5.721, "c": 9.189}, "sites": [["Tl", "4b", 0, 0.5, 0], ["As", "2a", 0, 0, 0.2369], ["O", "2a", 0, 0, 0.055], ["F", "2a", 0, 0, 0.4361], ["F", "8c", 0.2202, 0.2202, 0.2594]], "relaxed_in": "r²SCAN+rVV10", "starting_structure": "a calculated one from the Alexandria database"}, "ground_state": {"method": "r²SCAN+rVV10", "program": "our DFT code", "energy_above_hull_meV_per_atom": 30, "magnetic_order": "none"}, "run_times": {"this_property": ["Our DFT code, r²SCAN+rVV10 single point with density of states (9 atoms, 6×6×6 k-mesh, 12×12×12 k-mesh for the density of states): 32 s on 16 vCPUs (Intel Xeon)."]}}